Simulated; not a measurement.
{"formula": "RhSnF6", "space_group": "P-1", "property": "band gap", "method": {"name": "HSE06, without phonons or spin–orbit coupling", "program": "dft", "known_error": "In our one test on a magnet of a 4d or 5d metal HSE06's gap was about 2 eV wider than the measured one, and in 44 magnetic insulators of 3d metals it missed by 0.7 eV on average."}, "notes": ["The least direct gap is taken within one spin.", "HSE06's band edges were sought on its k-mesh, at points where the ground state's bands lie at or near their edges, and where its own levels pointed to a narrower gap. So a place that symmetry doesn't fix is usually taken from those bands, and is only rough.", "Excitations within a partly filled d shell can absorb light far below this gap.", "Spin–orbit coupling, which is left out, may change this gap.", "An atomic sphere holds only a third to three quarters of a 4d or 5d ion's spin.", "Coordinates of k are in the reciprocal axes of the conventional cell.", "The remaining notes are on the crystal's structure and ground state.", "The magnetic orders were compared without spin–orbit coupling, which is strong on Rh, and can change which is lowest.", "r²SCAN can choose the wrong magnetic order, or give one to a crystal that really has none."], "caution": "The crystal's structure or ground state is in some doubt; see the notes after the results.", "structure": {"cell": {"a": 5.062, "b": 5.143, "c": 5.526, "alpha": 64.27, "beta": 89.51, "gamma": 61.48}, "sites": [["Rh", "1a", 0, 0, 0], ["Sn", "1f", 0.5, 0, 0.5], ["F", "2i", 0.1121, 0.143, 0.2566], ["F", "2i", 0.2493, 0.1573, 0.7436], ["F", "2i", 0.4301, 0.45, 0.2736]], "relaxed_in": "r²SCAN", "starting_structure": "a calculated one from the Alexandria database"}, "values": {"band_gap_eV": 2.9, "gap_type": "indirect", "valence_top_at": "Γ", "conduction_bottom_at": "near k = (0.47, 0.25, 0.51)", "least_direct_gap_eV": 3.07, "least_direct_gap_at": "near k = (0.51, 0.26, 0.49)", "band_gap_with_spin_orbit_eV": null, "sizes_of_the_largest_moments_within_atomic_spheres_μB": {"Rh": 0.71}}, "ground_state": {"method": "r²SCAN", "program": "dft", "energy_above_hull_meV_per_atom": 53, "band_gap_eV": 1.08, "band_gap_with_spin_orbit_eV": 1.03, "magnetic_order": "ferromagnetic", "kind_of_order_is_decided_in_this_method": false}, "notes_on_the_results": {"notes": ["Both edges belong to the majority spin.", "HSE06 with spin–orbit coupling isn't set up here for magnets. The change that the coupling makes in r²SCAN would leave a gap of 2.85 eV, but what it does to this partly filled shell there needn't hold in HSE06.", "The remaining notes are on the crystal's structure and ground state.", "The magnetic order is undecided, since the lowest states are too close to rank with confidence.", "The gap depends on the order: in r²SCAN and on the same k-points, another state, with opposed spins and no net moment, has a gap that is 0.20 eV wider."]}, "run_times": {"this_property": ["HSE06 single point with band energies (8 atoms, 4×4×4 k-mesh, bands at 2 k-points, spin-polarised): 22 s on 16 vCPUs (AMD EPYC)."]}}